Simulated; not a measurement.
{"formula": "HfZrFe", "space_group": "C2/m", "property": "plasma frequency and Fermi velocity", "method": {"name": "r²SCAN", "program": "The DFT code and BoltzTraP2 26.3.1", "known_error": "In our tests on 28 metals, its plasma frequencies missed the measured ones by 13% in the median and were mostly too high, most of all in the magnets Fe and FeSn, at 1.7 and 2.6 times the measured."}, "notes": ["BoltzTraP2 interpolated the bands from 1856 irreducible k-points. The sums over the Fermi surface are at 300 K, without spin–orbit coupling. The plasma frequency is Drude's, unscreened. All electrons are taken to have one mean free path λ, which isn't calculated. Correlations that make electrons heavier are left out.", "These are the figures of the magnetic order that is given, and can change much with that order.", "The remaining notes are on the crystal's structure and ground state.", "r²SCAN puts the magnetic metals Cr, Fe and Co too low in energy beside many of their compounds, so one that has been made can seem unstable, most of all where that element is among its competing phases.", "r²SCAN can give a metal moments that are too large, or that the real one lacks, and can choose the wrong order."], "values": {"plasma_frequency_eV": 2.41, "rms_fermi_velocity_1e5_m_per_s": 2.45, "resistivity_times_mean_free_path_1e-16_ohm_m2": 22.4, "lowest_plasma_frequency_eV": 1.84, "highest_plasma_frequency_eV": 3.12, "resistivity_times_mean_free_path_along_best_axis_1e-16_ohm_m2": 14.0, "resistivity_times_mean_free_path_along_worst_axis_1e-16_ohm_m2": 34.6}, "structure": {"cell": {"a": 11.073, "b": 3.337, "c": 7.346, "beta": 123.96}, "sites": [["Hf", "4i", 0.1622, 0, 0.0695], ["Zr", "4i", 0.4121, 0, 0.6269], ["Fe", "4i", 0.1345, 0, 0.6807]], "relaxed_in": "r²SCAN", "starting_structure": "a calculated one from the Alexandria database"}, "ground_state": {"method": "r²SCAN", "program": "dft", "energy_above_hull_meV_per_atom": 148, "magnetic_order": "antiferromagnetic"}, "notes_on_the_results": {"notes": ["The plasma frequency is 3.12 eV along b, 2.09 at 10° from the normal to the ab plane and 1.84 at 10° from a, with a root mean square of 2.41. On their own k-mesh, these sums have 0.70 states per eV and atom at the Fermi level.", "The resistivity times λ is 14.0 × 10⁻¹⁶ Ω m² along b, 30.1 at 8° from c and 34.6 at 8° from the normal to the bc plane, with a harmonic mean of 22.4."]}, "run_times": {"this_property": ["r²SCAN single point with band energies, 11 runs (12 atoms, 378 k-points, spin-polarised): from 37 s (bands at 344 k-points) to 2.3 min (bands at 464 k-points) on 16 vCPUs, summing to 12 min.", "BoltzTraP2, band interpolation and Boltzmann transport, 4 runs (12 atoms): from 5 s (18 bands, 95 irreducible k-points) to 18 s (20 bands, 1,856 irreducible k-points) on 4 vCPUs (Intel Xeon), summing to 36 s.", "Together these used 3.3 vCPU-hours."]}}